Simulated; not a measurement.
{"formula": "Al5C3N", "space_group": "P6_3/mmc", "property": "elastic stiffness", "method": {"name": "r²SCAN, from the stresses under strains of about 1% with the atoms relaxed, at 0 K", "program": "dft", "known_error": "In our tests of r²SCAN on semiconductors and insulators without moments, the bulk modulus was typically 6% from the measured one (167 crystals), and the shear modulus 4%, mostly too high (57)."}, "notes": ["The constants are the independent ones, in Voigt's notation, with x along a and y in the plane of a and b.", "The first three moduli are a polycrystal's, as Hill's means of Reuss's and Voigt's bounds, and they give the sound speeds and the Debye temperature. The hydrostatic bulk modulus is a single crystal's, in the limit of zero pressure. The minimum conductivity is Cahill's estimate of what vibrations alone would carry in the same solid fully disordered, at high temperature, and isn't the crystal's.", "An elastically stable crystal can still have unstable vibrations.", "The remaining notes are on the crystal's structure and ground state.", "A measured crystal that otherwise matches it is reported with a distortion to a lower symmetry, which the calculated one lacks.", "The gap in r²SCAN is typically 20 to 30% too narrow, by our tests."], "values": {"bulk_modulus_GPa": 180, "shear_modulus_GPa": 124, "young_modulus_GPa": 303, "poisson_ratio": 0.22, "elastically_stable": true, "elastic_constants_GPa": {"C11": 350, "C12": 130, "C13": 80.5, "C33": 345, "C44": 131}, "density_g_per_cm3": 3.08, "hydrostatic_bulk_modulus_GPa": 180, "bulk_modulus_bounds_GPa": [180, 181], "shear_modulus_bounds_GPa": [124, 125], "universal_anisotropy_index": 0.06, "bulk_over_shear_modulus": 1.45, "young_moduli_along_x_y_z_GPa": [294, 294, 317], "linear_compressibilities_along_x_y_z_per_TPa": [1.73, 1.73, 2.09], "longitudinal_sound_speed_km_per_s": 10.6, "transverse_sound_speed_km_per_s": 6.35, "mean_sound_speed_km_per_s": 7.03, "debye_temperature_K": 939, "minimum_lattice_thermal_conductivity_W_per_m_K": 2.6}, "measured": ["Measured on Al5C3N (P63mc): density 3.039 g/cm³ (X-ray density, X-ray diffraction)."], "structure": {"cell": {"a": 3.328, "c": 20.804}, "sites": [["Al", "2c", "1/3", "2/3", 0.25], ["Al", "4e", 0, 0, 0.1541], ["Al", "4f", "1/3", "2/3", 0.0479], ["C", "2a", 0, 0, 0], ["C", "4f", "1/3", "2/3", 0.1401], ["N", "2b", 0, 0, 0.25]], "relaxed_in": "r²SCAN", "starting_structure": "a measured one from the Crystallography Open Database"}, "ground_state": {"method": "r²SCAN", "program": "dft", "energy_above_hull_meV_per_atom": 46, "magnetic_order": "none"}, "notes_on_the_results": {"notes": ["The remaining notes are on the crystal's structure and ground state.", "The crystal's relaxation began in space group P6_3mc with 18 atoms in the primitive cell, and ended within 0.03 Å of the higher symmetry of space group P6_3/mmc."]}, "run_times": {"this_property": ["r²SCAN relaxation in a fixed cell for the elastic constants, 5 runs (18 atoms, 162 k-points): from 7 s (1 step) to 29 s (5 steps) on 16 vCPUs, summing to 94 s."]}}